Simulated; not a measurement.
{"material": "amorphous SiO₂/largely crystalline HfO₂ with an oxide layer of 75% Mg and 25% Pr", "family": "dipole layers between amorphous silica and largely crystalline hafnia", "design": {"dopant": "Mg", "codopant": "Pr", "share": 25}, "added_cations_1e14_per_cm2": {"Mg": 5.44, "Pr": 1.81}, "method": "Learned potentials made this structure. NEP89 quenched the two films, and PET-MAD relaxed them, and then, with every mass set to 25 u, melted the middle of the stack at 5000 K, held it at 3200 K for 4.5 ps, cooled it to 1400 K in 9 ps and then to 100 K, and relaxed it. r²SCAN in our DFT code at 500 eV (PAW, Γ point, dipole correction) then relaxed it for up to 12 steps, towards 0.12 eV/Å. Atoms tagged 0 stayed where the potentials put them, and those tagged 2 moved as one body. The undoped stacks' and crystalline oxides' values were calculated beforehand in our DFT code, with the same PAW files. A threshold shift is the vacuum step of a blank, which is the same stack with a layer of HfO₂, less this stack's. The learned potential is poor for open 4f shells, so it melted La in place of Pr, and only the DFT relaxation tells the two apart. There Pr is trivalent, with its 4f electrons held in the core, so their levels are left out of the gap.", "check_against_measurements": "This method missed its check: for six elements, differences between mean shifts were 0.32 V off, where 0.25 was allowed and predicting no change gives 0.44. That supports a large change's direction, and not its size. The other quantities are unchecked. No measured shift was compared for Pr.", "limits": "There is no silicon channel, gate metal or fixed charge, and the layer was put at the interface by hand. The potentials have no explicit long-range electrostatics. PET-MAD's energies favour large dipoles more than r²SCAN's do, so it probably exaggerates differences between layers. The slab's free faces can set its gap. The melt's height is fixed by an assumed volume for each oxide, which the added thickness mostly repeats.", "note": "This is one small glass. Its step scatters from glass to glass by 0.6 to 1.2 V, depending on the layer, so only the mean of many is a prediction. A state's shares are as our DFT code divides it among the atoms, and another division would give other shares.", "caution": "Some of these results are doubtful; see the notes after them.", "zero_of_the_shifts": "The blank only adds HfO₂ to HfO₂, which should shift nothing, yet its vacuum step lies 0.26 ± 0.05 V from that of the stack with no layer, for an unknown cause. So the zero of these shifts is unsure by about that much, and those from the blank were mostly more negative than the measured ones.", "threshold_shift_of_all_cells_V": {"mean": -0.412, "standard_error": 0.072, "cells": 128, "mean_from_the_stack_with_no_layer": -0.147}, "r2SCAN": {"vacuum_step_hafnia_less_silica_eV": -3.561, "slab_gap_eV": 1.526, "highest_filled_state_shares": {"Si": 0.04, "O": 0.95, "Hf": 0.0, "Mg": 0.01, "Pr": 0.0}, "lowest_empty_state_shares": {"Si": 0.0, "O": 0.4, "Hf": 0.6, "Mg": 0.0, "Pr": 0.0}, "threshold_shift_V": 2.94, "largest_force_left_eV_per_angstrom": 0.06, "dopants": {"Mg": {"effective_coordination_number": 4.01, "oxygen_bond_angstrom": 2.018, "share_of_its_oxygens_on_Si": 0.7, "share_of_its_oxygens_on_Hf": 0.45}, "Pr": {"effective_coordination_number": 5.04, "oxygen_bond_angstrom": 2.432, "share_of_its_oxygens_on_Si": 0.75, "share_of_its_oxygens_on_Hf": 0.42}}, "Si_O_Si_bridges": 37, "oxygens_on_one_Si": 22, "O_O_bonds": 0}, "structure_from_the_learned_potentials": {"cell_angstrom": [10.5, 10.5, 29.0], "elements": "Si O O Si Si O O O O Si O O O Si O Si O Si O O O O Si O Si Si Si Si O O Si O O O Si Si Si Si O O O O Si O O O Si O O O O O O O O Si O O O O O O O O O Si O Si O Si O Si O O O Hf O O Hf O Hf Hf Hf O O Hf Hf O Hf O O O Hf O Hf O O O O O Hf Hf O O Hf O Hf O O O O O O Hf Hf O O Hf O O O O O Hf O Hf O O O Hf O Hf O O O Hf Hf O O Hf O O O O O O O O Mg Pr Mg O Mg Mg Mg Pr O O Mg O O", "tags": "01111010111010101101110001110011001101001000010100111111110111100010000121221121212121122221121111212221221111211112212212112222221221121211212111111111111111111", "positions_angstrom": [[6.169, 8.598, 8.691], [9.346, 9.419, 13.769], [9.714, 3.187, 9.913], [0.157, 8.394, 13.907], [7.016, 7.526, 16.712], [3.147, 6.063, 6.932], [9.181, 3.8, 12.556], [7.966, 6.501, 6.188], [5.546, 8.001, 10.102], [0.435, 6.957, 16.611], [7.859, 7.971, 15.392], [3.481, 0.656, 8.351], [8.121, 7.555, 11.084], [1.668, 5.991, 7.622], [5.877, 7.122, 12.604], [1.436, 3.488, 6.322], [4.07, 9.656, 13.708], [3.798, 2.533, 13.436], [7.749, 8.847, 8.882], [7.097, 0.096, 14.784], [5.222, 1.192, 10.355], [2.461, 7.427, 11.642], [9.06, 3.06, 6.668], [9.16, 4.525, 7.313], [2.323, 1.757, 8.539], [8.661, 3.624, 11.057], [5.674, 2.466, 11.248], [1.657, 6.456, 10.701], [2.502, 4.258, 5.309], [5.231, 5.897, 5.532], [9.032, 6.51, 10.104], [5.221, 1.862, 12.765], [0.892, 1.212, 9.06], [1.892, 6.64, 9.101], [6.492, 8.017, 11.432], [5.6, 4.058, 15.086], [6.396, 6.218, 6.675], [2.801, 9.243, 14.629], [6.425, 4.864, 7.613], [9.197, 1.808, 7.702], [1.779, 6.072, 16.795], [5.918, 7.503, 7.531], [6.14, 3.351, 7.036], [2.119, 2.193, 6.987], [5.834, 2.175, 8.105], [2.85, 2.908, 9.517], [3.899, 4.96, 5.959], [3.136, 7.651, 14.8], [10.445, 3.09, 5.728], [4.702, 3.563, 6.287], [2.194, 4.94, 11.039], [2.742, 2.708, 12.218], [0.004, 6.485, 10.76], [7.22, 2.81, 11.102], [7.027, 4.548, 14.598], [3.082, 3.64, 10.919], [8.225, 5.162, 10.579], [9.16, 0.751, 10.203], [7.493, 2.953, 6.153], [4.728, 3.769, 10.999], [6.778, 9.557, 11.867], [10.271, 7.011, 13.27], [3.077, 1.707, 14.588], [9.209, 6.753, 8.519], [0.376, 6.528, 6.701], [5.028, 0.92, 8.77], [0.347, 8.053, 15.486], [9.854, 1.72, 9.184], [5.696, 10.062, 8.27], [9.309, 6.097, 7.071], [1.32, 4.409, 7.682], [8.309, 9.56, 14.999], [7.355, 10.055, 21.873], [7.175, 6.091, 17.517], [2.101, 2.319, 23.638], [5.605, 3.691, 22.163], [0.299, 3.834, 18.384], [9.114, 6.038, 19.417], [3.857, 6.274, 23.266], [1.995, 8.629, 19.995], [2.105, 3.689, 22.165], [5.559, 9.782, 18.316], [9.104, 8.941, 22.166], [7.263, 0.555, 17.907], [5.608, 5.129, 23.689], [7.333, 2.041, 19.581], [0.301, 7.144, 19.713], [7.353, 7.529, 21.682], [0.357, 6.276, 23.266], [0.352, 7.528, 21.681], [9.105, 7.57, 23.639], [5.738, 6.101, 19.756], [2.197, 9.921, 18.195], [5.606, 10.379, 23.689], [2.249, 4.411, 18.063], [5.614, 0.794, 19.801], [9.196, 2.767, 16.392], [1.975, 2.84, 16.749], [2.102, 7.569, 23.641], [4.063, 3.265, 18.064], [2.104, 8.94, 22.167], [7.356, 6.276, 23.265], [3.85, 7.528, 21.682], [9.11, 0.878, 19.69], [0.355, 1.026, 23.264], [0.355, 10.054, 21.875], [0.354, 2.126, 19.56], [3.856, 5.814, 18.179], [2.168, 0.852, 19.666], [5.035, 5.091, 16.217], [0.351, 2.278, 21.679], [4.379, 3.966, 13.977], [0.342, 8.1, 17.907], [9.025, 4.328, 17.642], [7.459, 7.159, 19.633], [9.105, 10.379, 23.689], [3.848, 2.278, 21.68], [5.584, 4.689, 18.27], [0.356, 4.805, 21.876], [2.106, 10.378, 23.69], [2.193, 3.348, 19.963], [5.602, 2.321, 23.635], [1.924, 6.03, 19.647], [3.708, 7.184, 19.634], [2.108, 5.128, 23.691], [3.855, 1.027, 23.264], [9.102, 2.321, 23.635], [3.855, 4.804, 21.876], [5.602, 7.57, 23.637], [9.105, 3.692, 22.163], [7.197, 3.399, 18.017], [7.356, 1.027, 23.262], [3.854, 10.054, 21.876], [9.013, 3.314, 19.992], [5.527, 8.087, 16.653], [5.604, 8.942, 22.165], [3.918, 1.95, 19.618], [7.35, 2.28, 21.679], [5.622, 3.387, 20.045], [9.125, 9.987, 18.262], [9.106, 5.129, 23.689], [9.135, 8.649, 19.991], [7.356, 4.806, 21.873], [5.665, 8.631, 19.954], [0.406, 0.557, 17.941], [9.171, 10.227, 16.218], [2.336, 9.993, 16.066], [3.715, 8.547, 18.178], [3.868, 6.798, 16.353], [8.344, 5.813, 13.245], [5.766, 10.46, 13.292], [3.993, 0.577, 17.86], [3.827, 2.04, 16.387], [8.253, 9.722, 10.469], [7.44, 1.717, 16.127], [0.661, 1.495, 15.559], [7.578, 8.488, 17.988], [5.675, 2.553, 15.764], [3.91, 7.571, 12.883], [9.708, 5.907, 16.601], [1.43, 9.401, 13.683]]}, "structure_after_r2SCAN": {"cell_angstrom": [10.5, 10.5, 29.0], "elements": "Si O O Si Si O O O O Si O O O Si O Si O Si O O O O Si O Si Si Si Si O O Si O O O Si Si Si Si O O O O Si O O O Si O O O O O O O O Si O O O O O O O O O Si O Si O Si O Si O O O Hf O O Hf O Hf Hf Hf O O Hf Hf O Hf O O O Hf O Hf O O O O O Hf Hf O O Hf O Hf O O O O O O Hf Hf O O Hf O O O O O Hf O Hf O O O Hf O Hf O O O Hf Hf O O Hf O O O O O O O O Mg Pr Mg O Mg Mg Mg Pr O O Mg O O", "tags": "01111010111010101101110001110011001101001000010100111111110111100010000121221121212121122221121111212221221111211112212212112222221221121211212111111111111111111", "positions_angstrom": [[6.169, 8.598, 8.691], [9.447, 9.431, 13.825], [9.719, 3.208, 9.881], [0.239, 8.382, 13.956], [7.116, 7.527, 16.766], [3.147, 6.063, 6.932], [9.187, 3.812, 12.522], [7.966, 6.501, 6.188], [5.565, 8.001, 10.117], [0.546, 6.952, 16.658], [7.95, 7.991, 15.452], [3.481, 0.656, 8.351], [8.154, 7.551, 11.098], [1.668, 5.991, 7.622], [5.934, 7.114, 12.606], [1.436, 3.488, 6.322], [4.154, 9.673, 13.775], [3.865, 2.567, 13.462], [7.749, 8.847, 8.882], [7.188, 0.094, 14.824], [5.218, 1.194, 10.362], [2.468, 7.425, 11.66], [9.06, 3.06, 6.668], [9.16, 4.525, 7.313], [2.323, 1.757, 8.539], [8.668, 3.624, 11.026], [5.684, 2.47, 11.234], [1.668, 6.459, 10.701], [2.502, 4.258, 5.309], [5.231, 5.897, 5.532], [9.053, 6.514, 10.094], [5.262, 1.876, 12.777], [0.892, 1.212, 9.06], [1.892, 6.64, 9.101], [6.531, 8.023, 11.426], [5.715, 4.079, 15.128], [6.396, 6.218, 6.675], [2.899, 9.228, 14.683], [6.425, 4.864, 7.613], [9.197, 1.808, 7.702], [1.882, 6.056, 16.863], [5.918, 7.503, 7.531], [6.14, 3.351, 7.036], [2.119, 2.193, 6.987], [5.834, 2.175, 8.105], [2.85, 2.891, 9.548], [3.899, 4.96, 5.959], [3.223, 7.636, 14.839], [10.445, 3.09, 5.728], [4.702, 3.563, 6.287], [2.204, 4.946, 11.045], [2.789, 2.76, 12.273], [0.011, 6.483, 10.783], [7.225, 2.82, 11.082], [7.126, 4.638, 14.674], [3.097, 3.65, 10.928], [8.227, 5.176, 10.583], [9.155, 0.789, 10.237], [7.493, 2.953, 6.153], [4.745, 3.782, 11.008], [6.826, 9.553, 11.887], [10.323, 7.006, 13.337], [3.15, 1.755, 14.643], [9.209, 6.753, 8.519], [0.376, 6.528, 6.701], [5.028, 0.92, 8.77], [0.445, 8.057, 15.545], [9.854, 1.72, 9.184], [5.696, 10.062, 8.27], [9.309, 6.097, 7.071], [1.32, 4.409, 7.682], [8.402, 9.565, 15.042], [7.464, 9.982, 21.943], [7.271, 6.092, 17.57], [2.211, 2.247, 23.709], [5.715, 3.618, 22.233], [0.388, 3.838, 18.467], [9.215, 6.014, 19.486], [3.966, 6.202, 23.336], [2.091, 8.595, 20.078], [2.214, 3.617, 22.236], [5.662, 9.765, 18.388], [9.214, 8.868, 22.236], [7.368, 0.548, 17.974], [5.717, 5.056, 23.76], [7.449, 2.015, 19.643], [0.402, 7.11, 19.767], [7.463, 7.456, 21.752], [0.466, 6.203, 23.336], [0.461, 7.455, 21.752], [9.214, 7.498, 23.709], [5.85, 6.064, 19.824], [2.307, 9.903, 18.269], [5.716, 10.307, 23.759], [2.347, 4.385, 18.124], [5.722, 0.762, 19.875], [9.332, 2.732, 16.436], [2.076, 2.766, 16.9], [2.211, 7.497, 23.711], [4.182, 3.254, 18.131], [2.213, 8.867, 22.237], [7.466, 6.203, 23.335], [3.959, 7.455, 21.753], [9.222, 0.85, 19.743], [0.464, 0.954, 23.334], [0.464, 9.981, 21.946], [0.465, 2.097, 19.608], [3.959, 5.797, 18.254], [2.276, 0.824, 19.743], [5.113, 5.074, 16.285], [0.46, 2.205, 21.75], [4.486, 3.978, 14.03], [0.459, 8.084, 17.968], [9.146, 4.309, 17.645], [7.562, 7.126, 19.681], [9.214, 10.306, 23.759], [3.958, 2.205, 21.75], [5.697, 4.673, 18.312], [0.466, 4.732, 21.946], [2.215, 10.306, 23.76], [2.304, 3.317, 20.035], [5.712, 2.248, 23.705], [2.023, 6.002, 19.719], [3.815, 7.149, 19.696], [2.217, 5.055, 23.761], [3.965, 0.954, 23.334], [9.212, 2.248, 23.705], [3.965, 4.732, 21.946], [5.712, 7.498, 23.708], [9.215, 3.619, 22.234], [7.336, 3.406, 18.114], [7.465, 0.955, 23.332], [3.964, 9.981, 21.946], [9.135, 3.261, 20.104], [5.624, 8.085, 16.735], [5.714, 8.869, 22.235], [4.03, 1.929, 19.67], [7.46, 2.207, 21.749], [5.725, 3.346, 20.118], [9.231, 9.965, 18.312], [9.216, 5.057, 23.759], [9.24, 8.616, 20.066], [7.465, 4.734, 21.944], [5.788, 8.601, 20.024], [0.514, 0.526, 18.01], [9.266, 10.229, 16.271], [2.444, 9.979, 16.136], [3.824, 8.54, 18.275], [3.97, 6.775, 16.385], [8.366, 5.835, 13.134], [5.846, 10.476, 13.305], [4.1, 0.566, 17.931], [3.947, 2.047, 16.434], [8.276, 9.736, 10.444], [7.549, 1.698, 16.15], [0.803, 1.4, 15.619], [7.692, 8.475, 18.045], [5.803, 2.581, 15.826], [3.956, 7.569, 12.857], [9.812, 5.915, 16.671], [1.511, 9.411, 13.769]]}, "notes_on_the_results": {"known_limit": "Where our DFT code holds a lanthanide's 4f shell in the core, it uses pslibrary's PAW files with an added f projector. That projector was set by agreement with VASP, so a repeat in VASP isn't wholly independent. "}, "run_times": ["melt and quench of 2 cells with the learned potential PET-MAD, 64 runs (161 atoms): 2,188 to 4,863 s each on 4 vCPUs (AMD EPYC, Intel Xeon).", "r²SCAN relaxation in our DFT code, 128 runs (161 atoms): 121 to 919 s each on 16 vCPUs (AMD EPYC, Intel Xeon).", "HSE06 single point in our DFT code, 4 runs (161 atoms): 596 to 662 s each on 16 vCPUs (AMD EPYC)."]}